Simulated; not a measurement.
{"formula": "AsP3", "space_group": "Pm", "property": "effective masses", "method": {"name": "r²SCAN+rVV10 without spin–orbit coupling or phonons, as the bare bands' conductivity masses, averaged over each edge's carriers at 300 K", "program": "The DFT code and BoltzTraP2 26.3.1", "known_error": "Our tests don't cover masses that fail their checks, or that are from a gap under 0.1 eV."}, "caution": "Some of these results are doubtful; see the notes after them.", "structure": {"cell": {"a": 4.544, "b": 3.38, "c": 5.698, "beta": 104.7}, "sites": [["As", "1a", 0, 0, 0], ["P", "1a", 0.0514, 0, 0.5908], ["P", "1b", 0.3761, 0.5, 0.5952], ["P", "1b", 0.6432, 0.5, 0.9822]], "relaxed_in": "r²SCAN+rVV10", "starting_structure": "a calculated one from the Alexandria database"}, "values": {"electron_mass_mₑ": null, "hole_mass_mₑ": null}, "ground_state": {"method": "r²SCAN+rVV10", "program": "dft", "energy_above_hull_meV_per_atom": 40, "magnetic_order": "none"}, "notes_on_the_results": {"notes": ["Carrier masses, by BoltzTraP2 on the DFT code's bands in r²SCAN+rVV10 without spin–orbit coupling, whose gap is 0.06 eV. They are averaged over the carriers in all of a band edge's valleys at 300 K, with one relaxation time. Below, k is in the reciprocal axes of the conventional cell. The figures in these notes are only a guide, and aren't given as values.", "Electrons, whose edge lies at the zone-boundary point k = (0, 0, 0.5): 0.035 mₑ at 3° from [10−1], 0.21 at 11° from [101] and 1.38 along b, with a harmonic mean of 0.087. Within the layers the mass runs from 0.053 mₑ along a to 1.38 along b, with a harmonic mean of 0.10. Their density-of-states mass, with all bands and valleys, is 0.20 mₑ. At the edge's own wavevector, the next band lies 1.82 eV higher. Among the states within 0.1 eV of the edge, that vertical distance falls to about 1.71 eV.", "Holes, whose edge lies at a point near k = (0.11, 0.02, −0.26): 0.17 mₑ at 13° from a, 0.71 at 13° from the normal to the ab plane and 1.48 along b, with a harmonic mean of 0.37. Within the layers the mass runs from 0.17 mₑ along a to 1.48 along b, with a harmonic mean of 0.31. Their density-of-states mass, with all bands and valleys, is 1.45 mₑ. At the edge's own wavevector, the next band lies 1.57 eV lower. Among the states within 0.1 eV of the edge, that vertical distance falls to about 1.15 eV.", "The interpolation failed our checks on a uniform k-mesh of 600 points, so these masses are from one of 1,680, with any finer points near the band edges.", "With a gap under 0.1 eV the masses are unsure, since a slight error in the levels could close it, or change a light mass greatly.", "A check of the slopes at some points suggests that the interpolation makes the electrons about 8% too heavy.", "The remaining notes are on the crystal's structure and ground state.", "In r²SCAN+rVV10, a gap as narrow as this crystal's is often half the real one, or less."]}, "run_times": {"this_property": ["r²SCAN+rVV10 single point with band energies, 9 runs (4 atoms, 280 k-points): from 6 s (bands at 1 k-point) to 21 s (bands at 320 k-points) on 4 vCPUs (Intel Xeon), summing to 2.0 min.", "r²SCAN+rVV10 single point with band energies, 3 runs (4 atoms, 280 k-points): from 5 s (bands at 741 k-points) to 9 s (bands at 468 k-points) on 16 vCPUs (Intel Xeon), summing to 21 s.", "BoltzTraP2, band interpolation and Boltzmann transport (4 atoms, 2 bands, 671 irreducible k-points): 10 s on 4 vCPUs (AMD EPYC).", "BoltzTraP2, band interpolation and Boltzmann transport (4 atoms, 2 bands, 1,948 irreducible k-points): 74 s on 32 vCPUs (Intel Xeon).", "Together these used 54 vCPU-minutes."]}}